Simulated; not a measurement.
{"material": "amorphous Dy₀.₈Hf₀.₂O₁.₆ on monolayer WSe₂", "family": "amorphous insulators on monolayer channels", "design": {"channel": "WSe2", "host": "Dy", "guest": "Hf", "share": 0.2, "nitrogen": 0}, "what": "one cell of amorphous Dy₀.₈Hf₀.₂O₁.₆", "formula": "Dy32Hf8O64", "method": "Quenched from the melt with the learned potential PET-MAD, which also gave the vibrations, and relaxed with its cell in r²SCAN (our DFT code). The gap with vibrations is from one snapshot, so its difference from the gap at rest is noisy. A gap is at Γ. It passes over one filled level for every 20 anions, and up to as many empty ones that are spread over fewer than ten atoms. The optical permittivity is from r²SCAN in VASP.", "check_against_measurements": {"summary": "This method failed its check, against 20 barriers for holes by photoemission on MoS₂ and WS₂ of one or more layers. A change of insulator was 1.31 eV off (root mean square), where 0.5 was allowed and predicting no change gives 1.28. The values were 1.0 eV off, and the worst, one each of TiO₂ and ZnO, 2.5 eV. Three changes of channel on silica were 0.95 eV off, against 0.57. Six conduction edges by internal photoemission were from 0.4 eV too low to 1.4 eV too high. These figures are from before hydrogen was tethered to the anions in the melt. The channel's gap, which the barrier for electrons subtracts, is unchecked, as are the density, the permittivity and the bonds.", "properties": {}}, "known_limit": "Where our DFT code holds a lanthanide's 4f shell in the core, it uses pslibrary's PAW files with an added f projector. That projector was set by agreement with VASP, so a repeat in VASP isn't wholly independent.", "caveats": ["The learned potential treated Dy as Y. DFT has Dy with its 4f shell in the core, so the edges leave out any 4f levels.", "By our own rule, a cell is partly crystallised if its cations' strongest Bragg peak is over half a perfect crystal's. Glassy ones have 0.15 to 0.4 of it, and some lie between.", "The hybrid's gaps of these glasses can miss those of real films by about 2 eV either way. Silica's is 9.9 eV against a measured 8.9 (Afanas'ev and Stesmans, 2000)."], "quench_ps": 13.8, "partly_crystallised": false, "density_g_cm3": 8.551, "optical_permittivity_zz": 3.902, "gap_ev": {"r2scan": 4.257, "hse06": 5.256, "dielectric_dependent_pbe0": 6.05, "dielectric_dependent_pbe0_with_vibrations": 5.854}, "cations": {"Dy": {"anions_around": 6.531, "median_bond_angstrom": 2.308}, "Hf": {"anions_around": 5.75, "median_bond_angstrom": 2.083}}, "largest_force_left_ev_angstrom": 0.026, "structure_from_learned_potential": {"lattice_angstrom": [[11.485, 0.0, 0.0], [0.0, 11.485, 0.0], [0.0, 0.0, 11.485]], "sites_fractional": [["Dy", 0.4061, 0.0296, 0.3388], ["O", 0.5387, 0.4705, 0.851], ["O", 0.1364, 0.4941, 0.6784], ["Dy", 0.1586, 0.0742, 0.8071], ["Hf", 0.9119, 0.9916, 0.5794], ["O", 0.7118, 0.3965, 0.0495], ["O", 0.3503, 0.7885, 0.8843], ["Hf", 0.2117, 0.8444, 0.9682], ["O", 0.5896, 0.7587, 0.8292], ["O", 0.5858, 0.9762, 0.4134], ["O", 0.2858, 0.5693, 0.8595], ["Hf", 0.6235, 0.123, 0.511], ["O", 0.2647, 0.7978, 0.1392], ["O", 0.1295, 0.8706, 0.8115], ["Dy", 0.6834, 0.2892, 0.2077], ["Dy", 0.1636, 0.965, 0.2068], ["Hf", 0.2172, 0.7005, 0.2951], ["O", 0.5904, 0.7132, 0.3465], ["Dy", 0.675, 0.8522, 0.0119], ["Dy", 0.6988, 0.5491, 0.382], ["O", 0.5036, 0.2628, 0.1198], ["Dy", 0.4701, 0.6313, 0.9242], ["Dy", 0.1634, 0.4754, 0.4868], ["O", 0.563, 0.9819, 0.9235], ["O", 0.5812, 0.5293, 0.54], ["O", 0.8218, 0.98, 0.9184], ["O", 0.1105, 0.6903, 0.9638], ["Dy", 0.858, 0.2756, 0.4661], ["O", 0.0387, 0.9047, 0.0356], ["O", 0.9335, 0.3919, 0.8624], ["O", 0.647, 0.2977, 0.5245], ["O", 0.2946, 0.9959, 0.6815], ["Dy", 0.4615, 0.7644, 0.2079], ["Dy", 0.7144, 0.7115, 0.6972], ["O", 0.9895, 0.0698, 0.7178], ["Hf", 0.6627, 0.8254, 0.4529], ["O", 0.9685, 0.4987, 0.0652], ["O", 0.3689, 0.6073, 0.3157], ["Dy", 0.1476, 0.213, 0.318], ["Dy", 0.4615, 0.3653, 0.4809], ["O", 0.1828, 0.3893, 0.9634], ["Dy", 0.9567, 0.7254, 0.443], ["Dy", 0.5694, 0.3105, 0.9413], ["Dy", 0.9736, 0.4672, 0.2645], ["Hf", 0.0289, 0.3365, 0.0084], ["O", 0.8324, 0.7232, 0.9679], ["Dy", 0.8856, 0.2275, 0.7761], ["O", 0.5581, 0.4226, 0.3091], ["O", 0.4616, 0.3329, 0.6717], ["Dy", 0.8104, 0.5227, 0.9527], ["Dy", 0.4256, 0.6558, 0.5039], ["Dy", 0.9448, 0.7476, 0.1305], ["Dy", 0.4215, 0.0819, 0.0426], ["O", 0.2489, 0.0141, 0.978], ["O", 0.7706, 0.6875, 0.5095], ["O", 0.9491, 0.105, 0.4492], ["O", 0.337, 0.837, 0.3706], ["O", 0.0567, 0.3106, 0.1757], ["O", 0.036, 0.8698, 0.5556], ["O", 0.3642, 0.5511, 0.0766], ["O", 0.3383, 0.4957, 0.5637], ["O", 0.2973, 0.1107, 0.1997], ["O", 0.5488, 0.0328, 0.6612], ["O", 0.8743, 0.6408, 0.2762], ["O", 0.2112, 0.037, 0.3955], ["O", 0.7223, 0.1623, 0.3629], ["O", 0.9791, 0.6852, 0.7334], ["Dy", 0.8436, 0.0324, 0.2989], ["O", 0.7726, 0.109, 0.6145], ["O", 0.8513, 0.3476, 0.6379], ["Hf", 0.199, 0.5523, 0.023], ["Hf", 0.9165, 0.0481, 0.0507], ["O", 0.9725, 0.5411, 0.488], ["O", 0.8248, 0.9012, 0.1492], ["O", 0.3213, 0.7577, 0.6331], ["O", 0.4893, 0.9491, 0.1762], ["O", 0.5622, 0.7861, 0.589], ["O", 0.5707, 0.7072, 0.0706], ["O", 0.227, 0.2342, 0.7343], ["O", 0.7983, 0.145, 0.1311], ["O", 0.7653, 0.5425, 0.7619], ["O", 0.4335, 0.19, 0.8814], ["Dy", 0.4012, 0.1569, 0.6935], ["Dy", 0.6861, 0.0386, 0.7906], ["O", 0.8058, 0.3959, 0.3201], ["O", 0.2912, 0.351, 0.3571], ["O", 0.0673, 0.8069, 0.2829], ["O", 0.0136, 0.0714, 0.2075], ["Dy", 0.9454, 0.5083, 0.6787], ["O", 0.9999, 0.1694, 0.9441], ["Dy", 0.3982, 0.4216, 0.2141], ["Dy", 0.2183, 0.8978, 0.5282], ["Dy", 0.1777, 0.6818, 0.7446], ["Dy", 0.4485, 0.8679, 0.7368], ["O", 0.807, 0.8835, 0.6992], ["O", 0.1655, 0.6713, 0.4567], ["O", 0.4513, 0.1656, 0.4802], ["O", 0.8246, 0.8992, 0.4377], ["Dy", 0.2983, 0.4097, 0.7531], ["O", 0.7006, 0.2339, 0.8191], ["O", 0.0431, 0.3381, 0.4124], ["Dy", 0.9429, 0.8349, 0.8411], ["Dy", 0.6463, 0.4059, 0.6842], ["O", 0.1467, 0.5688, 0.2028]]}, "structure_after_r2scan": {"lattice_angstrom": [[11.225, 0.16, 0.049], [0.16, 11.665, 0.045], [0.049, 0.045, 11.351]], "sites_fractional": [["Dy", 0.4115, 0.0206, 0.334], ["O", 0.501, 0.461, 0.8447], ["O", 0.1333, 0.4894, 0.6743], ["Dy", 0.1574, 0.071, 0.8144], ["Hf", 0.9132, 0.9892, 0.5805], ["O", 0.7091, 0.4055, 0.0425], ["O", 0.3669, 0.7939, 0.9007], ["Hf", 0.2123, 0.8343, 0.9686], ["O", 0.5941, 0.7494, 0.8312], ["O", 0.6008, 0.9802, 0.4048], ["O", 0.2595, 0.5893, 0.8579], ["Hf", 0.6205, 0.1258, 0.5074], ["O", 0.2658, 0.7989, 0.1482], ["O", 0.134, 0.8516, 0.8095], ["Dy", 0.6822, 0.297, 0.2051], ["Dy", 0.1618, 0.9684, 0.2005], ["Hf", 0.2172, 0.7039, 0.3007], ["O", 0.5924, 0.7155, 0.3486], ["Dy", 0.6679, 0.849, 0.0115], ["Dy", 0.7037, 0.5516, 0.3793], ["O", 0.4989, 0.2735, 0.1203], ["Dy", 0.4683, 0.6308, 0.9238], ["Dy", 0.168, 0.4757, 0.4808], ["O", 0.5547, 0.9705, 0.909], ["O", 0.5852, 0.528, 0.5398], ["O", 0.8165, 0.9793, 0.9184], ["O", 0.0934, 0.7013, 0.9994], ["Dy", 0.857, 0.2715, 0.4639], ["O", 0.0363, 0.913, 0.0315], ["O", 0.941, 0.3902, 0.8603], ["O", 0.644, 0.2965, 0.5246], ["O", 0.2916, 0.9988, 0.6857], ["Dy", 0.4634, 0.7541, 0.2042], ["Dy", 0.7286, 0.7111, 0.7018], ["O", 0.9895, 0.0641, 0.7215], ["Hf", 0.666, 0.8248, 0.454], ["O", 0.9911, 0.495, 0.0583], ["O", 0.372, 0.608, 0.3193], ["Dy", 0.1539, 0.2117, 0.3198], ["Dy", 0.4604, 0.3695, 0.4773], ["O", 0.2013, 0.3902, 0.9622], ["Dy", 0.9596, 0.7263, 0.4451], ["Dy", 0.5641, 0.3128, 0.9418], ["Dy", 0.9793, 0.4653, 0.2659], ["Hf", 0.0454, 0.3315, 0.002], ["O", 0.8321, 0.7255, 0.9674], ["Dy", 0.8879, 0.2286, 0.7753], ["O", 0.5579, 0.4297, 0.3064], ["O", 0.4539, 0.3297, 0.667], ["Dy", 0.819, 0.5265, 0.9545], ["Dy", 0.4305, 0.6605, 0.5052], ["Dy", 0.9423, 0.7552, 0.1338], ["Dy", 0.4225, 0.0731, 0.0365], ["O", 0.2484, 0.0032, 0.983], ["O", 0.7739, 0.6861, 0.5101], ["O", 0.9498, 0.1001, 0.448], ["O", 0.347, 0.8335, 0.3793], ["O", 0.0666, 0.3074, 0.1727], ["O", 0.0416, 0.8635, 0.5664], ["O", 0.3557, 0.5629, 0.0768], ["O", 0.3397, 0.5048, 0.5673], ["O", 0.3028, 0.1059, 0.1961], ["O", 0.5475, 0.0344, 0.6558], ["O", 0.8738, 0.6383, 0.2734], ["O", 0.2137, 0.0332, 0.3908], ["O", 0.7211, 0.1703, 0.3587], ["O", 0.9591, 0.6827, 0.7285], ["Dy", 0.8349, 0.0309, 0.2993], ["O", 0.7737, 0.112, 0.6127], ["O", 0.8462, 0.3479, 0.6362], ["Hf", 0.1853, 0.5555, 0.0248], ["Hf", 0.9099, 0.0508, 0.0484], ["O", 0.9744, 0.5394, 0.4808], ["O", 0.8181, 0.9056, 0.149], ["O", 0.3282, 0.7642, 0.6374], ["O", 0.4992, 0.9358, 0.1655], ["O", 0.5681, 0.7893, 0.5928], ["O", 0.5789, 0.6937, 0.0693], ["O", 0.22, 0.2351, 0.7496], ["O", 0.7849, 0.1477, 0.1248], ["O", 0.7573, 0.5362, 0.7696], ["O", 0.4416, 0.1828, 0.8789], ["Dy", 0.3948, 0.1589, 0.6914], ["Dy", 0.6849, 0.0454, 0.7888], ["O", 0.808, 0.3958, 0.3174], ["O", 0.2916, 0.3537, 0.3573], ["O", 0.0644, 0.8107, 0.2873], ["O", 0.0057, 0.0734, 0.2061], ["Dy", 0.9412, 0.5025, 0.6743], ["O", 0.0033, 0.1688, 0.9441], ["Dy", 0.3948, 0.4282, 0.2105], ["Dy", 0.224, 0.9032, 0.5321], ["Dy", 0.1681, 0.681, 0.7091], ["Dy", 0.4568, 0.8708, 0.7447], ["O", 0.8044, 0.8889, 0.7002], ["O", 0.1681, 0.675, 0.47], ["O", 0.4468, 0.1658, 0.4719], ["O", 0.8324, 0.8944, 0.4392], ["Dy", 0.2981, 0.4139, 0.765], ["O", 0.7009, 0.2356, 0.8202], ["O", 0.0443, 0.335, 0.4143], ["Dy", 0.9417, 0.8368, 0.8442], ["Dy", 0.6399, 0.4055, 0.6836], ["O", 0.1502, 0.5662, 0.2213]]}, "run_times": ["r²SCAN and HSE06 on the channel in our DFT code, 2 runs (3 to 12 atoms): 24 to 45 s each on 16 vCPUs (AMD EPYC, Intel Xeon).", "melt, quench and vibrations of the glass with PET-MAD, 6 runs (104 atoms): 1,430 to 1,929 s each on 4 vCPUs (AMD EPYC).", "r²SCAN relaxation of the glass in our DFT code, 6 runs (104 atoms): 166 to 786 s each on 16 vCPUs (AMD EPYC, Intel Xeon).", "levels of the glass in our DFT code, once with HSE06 and twice with dielectric-dependent PBE0, 6 runs (104 atoms): 301 to 602 s each on 16 vCPUs (AMD EPYC, Intel Xeon).", "melt and quench of the film with PET-MAD, 16 runs (129 atoms): 1,291 to 2,322 s each on 4 vCPUs (AMD EPYC, Intel Xeon).", "relaxation of the sheet on the film with PET-MAD and D3, 16 runs (165 atoms): 507 to 794 s each on 4 vCPUs (AMD EPYC).", "r²SCAN+rVV10 relaxation of the stack in our DFT code, 16 runs (165 atoms): 110 to 261 s each on 16 vCPUs (AMD EPYC, Intel Xeon)."]}